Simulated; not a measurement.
{"guest": "Sc", "face": "CoSi₂(111)", "about": "Sc in place of Co, from the face inwards. That bears on whether it gathers at the face of a growing film of CoSi2, or is buried in it. The face was cut from the crystal with a = 5.35 Å, with Si outermost. ", "method": "Plane-wave PAW DFT in VASP 6.6.1, with its usual datasets at 450 eV. rev-vdW-DF2 made the structures, from the proposals of the learned potential PET-MAD. RPBE, BEEF-vdW and r²SCAN+rVV10 are single points on those, with all lengths scaled to each one's own lattice. The face is an ideal one, in a small cell with no other defect, and energies are electronic unless they say otherwise. The slab is Co16Si32, 10.7 Å thick with its lowest 12 atoms held, in a cell of 0.50 nm² by 24.3 Å. Its k-mesh is 3×3 for structures and 5×5 for energies, which are extrapolated from a Gaussian smearing of 0.2 eV, and have a dipole correction. The slab's runs have no spin, and each state was tested for a magnet from one start in rev-vdW-DF2. Against rev-vdW-DF2's, lengths are +0.7% in RPBE, +0.2% in BEEF-vdW, -0.7% in r²SCAN+rVV10. The guest is counted from solid Sc, and the atom that it replaces from ferromagnetic solid Co, which needn't be in equilibrium with this compound.", "search": "One Co atom was replaced in each of 2 of its planes. At each site, PET-MAD relaxed 32 starts up to 1.5 Å off the site, and DFT the lowest one or two that stayed within 2.4 Å of it and left the other atoms on theirs. Any structure in which whole planes of the film had slid was set aside, even if lower, since these values are for the unfaulted film. The guest may be lower between the atoms, on top of the face, or where a neighbour has filled the site, none of which is sought here, and nor is any barrier.", "known_errors": ["Our check against measurements, mostly quoted ones, had only lone atoms in pure metals, with no halogen and only two on a lattice site. It added the interstitials' zero-point energies. For the deepest H's energy against the enthalpy of solution in the bulk, in 14 cases (H), rev-vdW-DF2 was off by a mean 0.11 eV (24% of their mean size), and by 21% in the changes between them, which met our mark. The first figure is 42% in RPBE, 52% in BEEF-vdW and 23% in r²SCAN+rVV10. For the face's state against the deepest, beside the enthalpy of segregation, in 15 cases (C, S, Si and H), rev-vdW-DF2 was off by a mean 0.29 eV (23% of their mean size), and by 56% in the changes between them, which missed our mark. The first figure is 25% in RPBE, 25% in BEEF-vdW and 30% in r²SCAN+rVV10. Those on a lattice site were off by 0.70 eV (50%) and 0.75 eV (79%), against measurements that we had marked beforehand as weak.", "In random samples, the differences between a case's states and tops moved by a mean 0.01 eV (1% of their mean size) and at most 0.10 eV, in 174 cases, with two more k-points each way in rev-vdW-DF2. Lone atoms' formation energies then moved by a mean 0.01 eV (1% of their mean size) and at most 0.14 eV, in 171 cases. The Bader charges' grid wasn't tested.", "Our DFT code, a second code with its own datasets, differed on the energies between states and tops by a mean 0.02 eV (1% of their mean size) and at most 0.14 eV, in 122 cases, and in r²SCAN+rVV10 by a mean 0.02 eV (1% of their mean size) and at most 0.15 eV, in 122 cases. It didn't repeat the formation energies.", "On lattice sites, a larger slab moved those differences in rev-vdW-DF2 by a mean 0.11 eV (13% of their mean size) and at most 0.53 eV, in 18 cases, and the formation energies by a mean 0.09 eV (5% of their mean size) and at most 0.59 eV, in 20 cases.", "Between the atoms, a larger slab moved those differences in rev-vdW-DF2 by a mean 0.08 eV (4% of their mean size) and at most 0.37 eV, in 9 cases, and the formation energies by a mean 0.05 eV (4% of their mean size) and at most 0.20 eV, in 9 cases.", "With three times the starts, on the same potential, 1 of 119 states and 1 of 15 tops were new or over 0.05 eV lower."], "sites": [{"site_under_the_outermost_atoms_Å": 0.7, "the_guest_lies": "beside or over the vacancy, rather than in it", "formation_energy_eV": {"rev-vdW-DF2": 0.62, "RPBE": 0.66, "BEEF-vdW": 0.53, "r²SCAN+rVV10": 0.59, "range": "0.13 eV, 22% of their mean size", "signs": "agree"}, "energy_over_that_at_3.8_Å_eV": {"rev-vdW-DF2": -1.24, "RPBE": -1.12, "BEEF-vdW": -1.21, "r²SCAN+rVV10": -1.23, "range": "0.12 eV, 10% of their mean size", "signs": "agree"}, "in_rev-vdW-DF2": {"move_off_the_site_Å": 0.84, "height_over_the_clean_face's_outermost_atoms_Å": 0.15, "nearest_neighbours_Å": {"Si": [2.65, 2.65, 2.65, 2.74, 2.74, 2.74, 3.04]}, "bader_charge_e": 1.36, "largest_move_of_a_film_atom_Å": 0.64, "it_and_its_neighbours_Å": "Sc 0.00 0.00 0.15; Si -2.46 -0.98 0.26; Si 2.08 -1.64 0.26; Si 0.38 2.62 0.26; Si 1.73 1.40 -1.44; Si -2.08 0.80 -1.44; Si 0.35 -2.20 -1.44; Si 0.00 0.00 -2.89"}}, {"site_under_the_outermost_atoms_Å": 3.8, "the_guest_lies": "beside or over the vacancy, rather than in it", "formation_energy_eV": {"rev-vdW-DF2": 1.86, "RPBE": 1.78, "BEEF-vdW": 1.74, "r²SCAN+rVV10": 1.82, "range": "0.12 eV, 7% of their mean size", "signs": "agree"}, "in_rev-vdW-DF2": {"move_off_the_site_Å": 0.84, "height_over_the_clean_face's_outermost_atoms_Å": -2.94, "nearest_neighbours_Å": {"Si": [2.52, 2.52, 2.52, 2.69, 2.74, 2.74, 2.74, 3.0]}, "bader_charge_e": 1.28, "largest_move_of_a_film_atom_Å": 1.21, "it_and_its_neighbours_Å": "Sc 0.00 0.00 -2.94; Si -2.31 -1.01 -2.95; Si 2.03 -1.50 -2.95; Si 0.28 2.51 -2.95; Si 0.00 0.00 -0.25; Si 0.26 -2.21 -4.54; Si -2.05 0.88 -4.54; Si 1.79 1.34 -4.54; Si 0.00 0.00 -5.94"}}], "doubts": ["Some of these results are doubtful; see the notes after them."], "notes_on_the_results": {"doubts": ["The state at 0.7 Å isn't the lowest that was found. A structure with one of the film's atoms moved by over 1.5 Å lies 0.21 eV lower, in rev-vdW-DF2 on the structures' mesh, and such structures weren't sought for themselves.", "The state at 3.8 Å has one of the film's atoms 1.2 Å off its site, so its energy includes that rearrangement."]}, "run_times": ["rev-vdW-DF2 single points on a crystal at several volumes in VASP, 3 runs (2 to 3 atoms): 390 to 442 s each on 16 vCPUs (AMD EPYC).", "RPBE single points on a crystal at several volumes in VASP, 3 runs (2 to 3 atoms): 37 to 76 s each on 16 vCPUs (AMD EPYC).", "BEEF-vdW single points on a crystal at several volumes in VASP, 3 runs (2 to 3 atoms): 399 to 589 s each on 16 vCPUs (AMD EPYC).", "r²SCAN+rVV10 single points on a crystal at several volumes in VASP, 3 runs (2 to 3 atoms): 148 to 231 s each on 16 vCPUs (AMD EPYC).", "a search with the learned potential PET-MAD, 3 runs (48 atoms): 49 to 94 s each on 16 vCPUs (AMD EPYC).", "rev-vdW-DF2 relaxation of a slab in VASP, with the learned potential PET-MAD choosing the steps, 6 runs (48 atoms): 300 to 689 s each on 16 vCPUs (AMD EPYC).", "rev-vdW-DF2 single point on a slab in VASP, with Bader's charges by critic2, 3 runs (48 atoms): 332 to 617 s each on 16 vCPUs (AMD EPYC, Intel Xeon).", "RPBE, BEEF-vdW and r²SCAN+rVV10 single points on a slab in VASP, 3 runs (48 atoms): 1,146 to 1,833 s each on 16 vCPUs (AMD EPYC, Intel Xeon).", "rev-vdW-DF2 test for spin in VASP, 3 runs (48 atoms): 497 to 567 s each on 16 vCPUs (AMD EPYC, Intel Xeon)."]}